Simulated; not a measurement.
{"formula": "Si", "space_group": "P222_1", "property": "orbital make-up of the electronic states", "method": {"name": "r²SCAN, with Löwdin's projections of the states", "program": "our DFT code", "known_error": "In our tests on 61 crystals, our DFT code and VASP agreed within 0.05 eV on a centre and 1 point on a share nine times in ten, but another choice of orbitals often changes a share by 10 to 60% of itself, and typically moves a centre by 0.1 eV, or by 0.3 for an early metal's d and 0.7 for a metal's p."}, "notes": ["Our DFT code projects the states on free atoms' orbitals, made orthogonal by Löwdin's method, and our own script averages over energy, so counts and shares are approximate.", "A shell's centre is the mean energy of the middle 80% of its filled states, over all its element's atoms, and its marks are the means around their 10% and 90% points. Its count includes its share of the bonds, so a formally empty shell has one too.", "Energies are from the valence-band top, and states are counted down to −17 eV. A shell may have gaps between its marks, so its centre is a mean and needn't be a level. Weight in a distant band can pull a mark far out, and the centre too.", "The shares of the highest filled and the lowest empty state are means over any states that are degenerate with them. Those within 0.3 eV can differ, since a flatter band nearby can outweigh that state.", "The rest of the states lies in shells that aren't named, such as most elements' outer s, or in no orbital, as between the atoms."], "structure": {"cell": {"a": 5.422, "b": 12.954, "c": 5.316}, "sites": [["Si", "2a", 0.2366, 0, 0], ["Si", "2c", 0, 0.312, 0.25], ["Si", "2c", 0, 0.8871, 0.25], ["Si", "2d", 0.5, 0.0986, 0.25], ["Si", "2d", 0.5, 0.6746, 0.25], ["Si", "4e", 0.1555, 0.4152, 0.9187], ["Si", "4e", 0.2687, 0.2118, 0.4929]], "relaxed_in": "r²SCAN", "starting_structure": "a calculated one from the Open Quantum Materials Database"}, "values": {"filled_shells": {"Si 3p": {"electrons_per_atom": 2.8, "centre_eV": -3.29, "lower_mark_eV": -8.2, "upper_mark_eV": -0.9}}, "shares_within_0.3_eV_of_the_valence_band_top_percent": {"Si 3p": 96, "the rest": 4}, "shares_within_0.3_eV_of_the_conduction_band_bottom_percent": {"Si 3p": 70, "the rest": 30}, "shares_of_the_highest_filled_state_percent": {"Si 3p": 97, "the rest": 3}, "shares_of_the_lowest_empty_state_percent": {"Si 3p": 69, "the rest": 31}}, "ground_state": {"method": "r²SCAN", "program": "our DFT code", "energy_above_hull_meV_per_atom": 60, "magnetic_order": "none"}, "notes_on_the_results": {"notes": ["The remaining notes are on the crystal's structure and ground state.", "The crystal lies 60 meV per atom above another structure of this formula, a measured one (COD 4104917) in space group Fd-3m.", "At its size, the gap in r²SCAN is typically 20 to 40% too narrow, by our tests, and can be under half the real one."]}, "run_times": {"this_property": ["Our DFT code, r²SCAN single point with density of states (18 atoms, 75 k-points, 550-point k-mesh for the density of states): 54 s on 16 vCPUs (Intel Xeon)."]}}